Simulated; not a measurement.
{"formula": "KCr3Se3", "space_group": "P6_3/m", "property": "Bader charges", "method": {"name": "r²SCAN, with Bader's analysis of the density", "program": "our DFT code", "known_error": "In our tests on over 100 crystals, our DFT code's and VASP's mean charges of an element differed by 0.01 e in the median, and by about 0.3 e at most, in perchlorates, where our DFT code's match a calculation with all the electrons."}, "notes": ["A Bader charge is not an oxidation state: in a salt it's usually smaller, and in an alloy it also counts how the atoms share the space.", "Our own script averages the atoms' charges, and gives any maximum of the density on a bond between two like atoms of a non-metal or metalloid to those atoms.", "The remaining notes are on the crystal's structure and ground state.", "r²SCAN can choose the wrong magnetic order, or give one to a crystal that really has none.", "r²SCAN puts the magnetic metals Cr, Fe and Co too low in energy beside many of their compounds, so this crystal's energy above the hull may be too high."], "caution": "The crystal's structure or ground state is in some doubt; see the notes after the results.", "structure": {"cell": {"a": 9.083, "c": 4.52}, "sites": [["K", "2c", "1/3", "2/3", 0.25], ["Cr", "6h", 0.0365, 0.2063, 0.25], ["Se", "6h", 0.3487, 0.2866, 0.25]], "relaxed_in": "r²SCAN", "starting_structure": "a guess, made by putting other elements into another crystal's structure, and relaxing or resizing it with learned potentials"}, "values": {"mean_charges_e": {"K": 0.83, "Cr": 0.81, "Se": -1.09}, "mean_basin_volumes_Å3": {"K": 21.8, "Cr": 13.3, "Se": 33.3}}, "ground_state": {"method": "r²SCAN", "program": "our DFT code", "energy_above_hull_meV_per_atom": 8, "magnetic_order": "antiferromagnetic"}, "notes_on_the_results": {"notes": ["The remaining notes are on the crystal's structure and ground state.", "Without a U, the gap in r²SCAN of a compound with moments on an open d shell can be several times too narrow."]}, "run_times": {"this_property": ["Our DFT code, r²SCAN single point with Bader charges (14 atoms, 128 k-points, spin-polarised): 3.1 min on 4 vCPUs (Intel Xeon)."]}}